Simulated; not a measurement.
{"formula": "K3FeO4", "space_group": "Pnma", "property": "surface energy and band edges", "of": {"face": "(0 1 3)", "termination": "half a plane of K, with 0.5 O (out of KO3) at 0.19 Å, K0.5O (out of KO3) at 0.45 Å, half a plane of KFeO at 1.03 Å, half a plane of KFeO at 2.07 Å, K at 2.49 Å, K0.5O2 (out of KO3) at 2.67 Å, KO2.5 (out of KO3) at 2.94 Å, half a plane of K at 3.11 Å and KFeO at 3.53 Å beneath it as cut"}, "method": {"name": "r²SCAN+U (U = 2.5 eV on Fe) on a slab", "program": "dft"}, "notes": ["The cut isn't flat, but goes round some atoms.", "The cut breaks 24.1 K–O (2.60 to 3.07 Å) bonds per nm², for the two new faces together.", "The slab is bare and stoichiometric. A learned potential (PET-OMat) chose its cut and starting positions, from which r²SCAN+U relaxed it, with its middle held.", "The remaining notes are on the crystal's structure and ground state.", "In our tests on oxides, the gap in r²SCAN with a U missed measured ones by 0.5 eV on average, and was about as often too wide as too narrow.", "r²SCAN+U can choose the wrong magnetic order, or give one to a crystal that really has none."], "caution": "Some of these results are doubtful; see the notes after them.", "values": {"surface_energy_J_per_m2": null, "ionisation_energy_eV": null, "electron_affinity_eV": null}, "structure": {"cell": {"a": 7.643, "b": 9.036, "c": 7.786}, "sites": [["K", "4c", 0.1703, 0.25, 0.0571], ["K", "8d", 0.0355, 0.5354, 0.2807], ["Fe", "4c", 0.2269, 0.25, 0.5079], ["O", "4c", 0.0216, 0.25, 0.4233], ["O", "4c", 0.214, 0.25, 0.7255], ["O", "8d", 0.185, 0.5786, 0.9581]], "relaxed_in": "r²SCAN+U (U = 2.5 eV on Fe)", "starting_structure": "a measured one from the Crystallography Open Database", "slab": {"atoms": 160, "thickness_A": 12.5, "surface_cell": {"a": 7.64, "b": 28.21, "gamma": 90.0}}}, "ground_state": {"method": "r²SCAN+U", "program": "dft", "energy_above_hull_meV_per_atom": 3, "magnetic_order": "ferromagnetic", "kind_of_order_is_decided_in_this_method": false}, "notes_on_the_results": {"notes": ["More than 3.5 Å below the face, neighbouring atoms move 0.5 Å against each other as the slab relaxes, so it may no longer be a piece of this crystal. So its figures are unreliable, and none is given as a value.", "In the slab, the orbitals that have a U started from the crystal's own filling. The free atoms were slightly shaken. Some or all of the outer Fe ions ended in another filling than the crystal's. The outer ions' other fillings weren't searched, and one may lie lower.", "The remaining notes are on the crystal's structure and ground state.", "The magnetic order is undecided, since the lowest states are too close to rank with confidence.", "The gap depends on the order: in r²SCAN+U and on the same k-points, another state, with opposed spins and no net moment, has a gap that is 0.13 eV wider."], "on_the_method": {"known_error": "None applies, since it gives no value."}}, "run_times": {"this_property": ["The learned potential PET-OMat, first guess at the structure, which DFT may not use (32 atoms): 21 s on 4 vCPUs (AMD EPYC).", "The learned potential PET-OMat, screening and relaxations of candidate slabs, 7 runs: from 12 s (at most 96 atoms) to 13 min (at most 96 atoms, 10 faces) on 16 vCPUs, summing to 40 min.", "r²SCAN+U relaxation in a fixed cell, 7 runs (spin-polarised): from 3.9 min (32 atoms, 56 k-points, 6 steps) to 11 min (64 atoms, 9 k-points, cell with vacuum, 20 steps) on 16 vCPUs (Intel Xeon), summing to 52 min.", "r²SCAN+U relaxation in a fixed cell, 3 runs (160 atoms, spin-polarised, cell with vacuum): from 20 min (3 k-points, 15 steps) to 52 min (3 k-points, 11 steps) on 32 vCPUs (Intel Xeon), summing to 1.8 h.", "r²SCAN+U single point, 11 runs (spin-polarised): from 30 s (32 atoms, 60 k-points) to 7.9 min (160 atoms, 4 k-points, cell with vacuum) on 16 vCPUs, summing to 30 min.", "r²SCAN+U single point (160 atoms, 14 k-points, spin-polarised, cell with vacuum): 20 min on 32 vCPUs (Intel Xeon).", "r²SCAN+U single point with band energies, 4 runs (spin-polarised): from 13 s (32 atoms, 3×3×3 k-mesh, bands at 1 k-point) to 18 min (96 atoms, 16 k-points, bands at 17 k-points, cell with vacuum) on 16 vCPUs (Intel Xeon), summing to 34 min.", "HSE06 single point (32 atoms, 3×3×3 k-mesh, spin-polarised): 68 s on 16 vCPUs (Intel Xeon 6975P-C).", "HSE06 single point, unfinished (64 atoms, 6 k-points, spin-polarised, cell with vacuum): 5.0 h on 32 vCPUs (Intel Xeon).", "HSE06 single point (64 atoms, 6 k-points, spin-polarised, cell with vacuum): 1.9 h on 32 vCPUs (Intel Xeon).", "Together these used 330 vCPU-hours.", "These runs were for 4 cuts of its faces together."]}}